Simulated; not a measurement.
{"formula": "C13H13N3O2", "space_group": "P2_1", "property": "band gap", "method": {"name": "HSE06, without phonons or spin–orbit coupling, but for the values that name the coupling", "program": "dft", "known_error": ""}, "notes": ["Coordinates of k are in the reciprocal axes of the conventional cell."], "values": {"band_gap_eV": 2.81, "gap_type": "direct", "valence_top_at": "zone-boundary point k = (0.5, 0, −0.5)", "conduction_bottom_at": "zone-boundary point k = (0.5, 0, −0.5)", "least_direct_gap_eV": 2.81, "band_gap_with_spin_orbit_eV": 2.81}, "structure": {"cell": {"a": 5.179, "b": 6.253, "c": 17.541, "beta": 92.66}, "sites": [["C", "2a", 0.0182, 0, 0.1666], ["C", "2a", 0.1163, 0.393, 0.8925], ["C", "2a", 0.1209, 0.8954, 0.6011], ["C", "2a", 0.1524, 0.7742, 0.5358], ["C", "2a", 0.2698, 0.0329, 0.7301], ["C", "2a", 0.2873, 0.7639, 0.833], ["C", "2a", 0.3027, 0.8877, 0.662], ["C", "2a", 0.3453, 0.4813, 0.9246], ["C", "2a", 0.3687, 0.6439, 0.5306], ["C", "2a", 0.4022, 0.2458, 0.7159], ["C", "2a", 0.4302, 0.6694, 0.8952], ["C", "2a", 0.4485, 0.1366, 0.4088], ["C", "2a", 0.4803, 0.2579, 0.3434], ["H", "2a", 0.0059, 0.7805, 0.4896], ["H", "2a", 0.0495, 0.4949, 0.3945], ["H", "2a", 0.0623, 0.0588, 0.7362], ["H", "2a", 0.1975, 0.9339, 0.1906], ["H", "2a", 0.2794, 0.0359, 0.4126], ["H", "2a", 0.3124, 0.3239, 0.6659], ["H", "2a", 0.3349, 0.2508, 0.2967], ["H", "2a", 0.3896, 0.3533, 0.7646], ["H", "2a", 0.393, 0.2442, 0.0828], ["H", "2a", 0.3964, 0.5483, 0.4801], ["H", "2a", 0.394, 0.7197, 0.2952], ["H", "2a", 0.4519, 0.4016, 0.9708], ["H", "2a", 0.4544, 0.5026, 0.1769], ["O", "2a", 0.1482, 0.0991, 0.9702], ["O", "2a", 0.1872, 0.6254, 0.1079], ["N", "2a", 0.0213, 0.1951, 0.9199], ["N", "2a", 0.0636, 0.6806, 0.8034], ["N", "2a", 0.3767, 0.9428, 0.8009]], "relaxed_in": "r²SCAN+rVV10", "starting_structure": "a measured one from the Crystallography Open Database"}, "ground_state": {"method": "r²SCAN+rVV10", "program": "dft", "energy_above_hull_meV_per_atom": 284, "band_gap_eV": 2.11, "magnetic_order": "none"}, "notes_on_the_results": {"notes": ["The conduction bands are as low at the zone-boundary point k = (0.5, 0, 0), to within 0.01 eV.", "Spin–orbit coupling doesn't change the gap in r²SCAN on this structure, and so is taken not to change HSE06's."]}, "run_times": {"this_property": ["HSE06 single point with band energies (62 atoms, 18 k-points, bands at 6 k-points): 52 s on 32 vCPUs (Intel Xeon).", "r²SCAN single point, 2 runs (62 atoms): 12 s (18 k-points) and 25 s (70 k-points) on 16 vCPUs (Intel Xeon).", "r²SCAN single point with band energies, 3 runs (62 atoms, 18 k-points): from 29 s (bands at 31 k-points) to 46 s (bands at 30 k-points) on 16 vCPUs (Intel Xeon), summing to 1.9 min.", "r²SCAN+SOC single point with band energies (62 atoms, 18 k-points, with a search for the band edges over many further k-points): 3.5 min on 16 vCPUs (Intel Xeon).", "Together these used 2.1 vCPU-hours.", "Of these, the runs added for a study of the band edges with spin–orbit coupling (methods run: r²SCAN, r²SCAN+SOC) used 96 vCPU-minutes.", "A calculation may also rest on runs that weren't added for it."]}}